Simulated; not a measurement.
{"formula": "Ca3Pd2Al9", "space_group": "Immm", "property": "plasma frequency and Fermi velocity", "method": {"name": "r²SCAN", "program": "The DFT code and BoltzTraP2 26.3.1", "known_error": "In our tests on 28 metals, its plasma frequencies missed the measured ones by 13% in the median and were mostly too high, most of all in the magnets Fe and FeSn, at 1.7 and 2.6 times the measured."}, "notes": ["BoltzTraP2 interpolated the bands from 356 irreducible k-points. The sums over the Fermi surface are at 300 K, without spin–orbit coupling. The plasma frequency is Drude's, unscreened. All electrons are taken to have one mean free path λ, which isn't calculated. Correlations that make electrons heavier are left out."], "values": {"plasma_frequency_eV": 3.85, "rms_fermi_velocity_1e5_m_per_s": 5.85, "resistivity_times_mean_free_path_1e-16_ohm_m2": 20.4, "lowest_plasma_frequency_eV": 3.57, "highest_plasma_frequency_eV": 4.13, "resistivity_times_mean_free_path_along_best_axis_1e-16_ohm_m2": 18.1, "resistivity_times_mean_free_path_along_worst_axis_1e-16_ohm_m2": 24.1}, "structure": {"cell": {"a": 4.349, "b": 9.939, "c": 12.486}, "sites": [["Ca", "2a", 0, 0, 0], ["Ca", "4i", 0, 0, 0.2995], ["Pd", "4h", 0, 0.1899, 0.5], ["Al", "2d", 0.5, 0, 0.5], ["Al", "8l", 0, 0.2827, 0.1281], ["Al", "8l", 0, 0.3621, 0.3439]], "relaxed_in": "r²SCAN", "starting_structure": "a calculated one from the Alexandria database"}, "ground_state": {"method": "r²SCAN", "program": "dft", "energy_above_hull_meV_per_atom": 66, "magnetic_order": "none"}, "notes_on_the_results": {"notes": ["The plasma frequency is 4.13 eV along a, 3.81 along c and 3.57 along b, with a root mean square of 3.85. On their own k-mesh, these sums have 0.32 states per eV and atom at the Fermi level.", "The resistivity times λ is 18.1 × 10⁻¹⁶ Ω m² along a, 20.0 along c and 24.1 along b, with a harmonic mean of 20.4."]}, "run_times": {"this_property": ["r²SCAN single point with band energies, 5 runs (14 atoms, 160 k-points): from 7 s (bands at 54 k-points) to 15 s (bands at 320 k-points) on 16 vCPUs (AMD EPYC), summing to 67 s.", "BoltzTraP2, band interpolation and Boltzmann transport, 3 runs (14 atoms, 6 bands): from 3 s (54 irreducible k-points) to 6 s (356 irreducible k-points) on 4 vCPUs (AMD EPYC), summing to 13 s.", "Together these used 19 vCPU-minutes."]}}